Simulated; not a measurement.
{"formula": "CoMn2Te4", "space_group": "Fd-3m", "property": "plasma frequency and Fermi velocity", "method": {"name": "r²SCAN", "program": "The DFT code and BoltzTraP2 26.3.1", "known_error": "In our tests on 28 metals, its plasma frequencies missed the measured ones by 13% in the median and were mostly too high, most of all in the magnets Fe and FeSn, at 1.7 and 2.6 times the measured."}, "notes": ["BoltzTraP2 interpolated the bands from 145 irreducible k-points. The sums over the Fermi surface are at 300 K, without spin–orbit coupling. The plasma frequency is Drude's, unscreened. All electrons are taken to have one mean free path λ, which isn't calculated. Correlations that make electrons heavier are left out.", "These are the figures of the magnetic order that is given, and can change much with that order.", "The remaining notes are on the crystal's structure and ground state.", "r²SCAN can give a metal moments that are too large, or that the real one lacks, and can choose the wrong order."], "caution": "The crystal's structure or ground state is in some doubt; see the notes after the results.", "values": {"plasma_frequency_eV": 2.63, "rms_fermi_velocity_1e5_m_per_s": 3.96, "resistivity_times_mean_free_path_1e-16_ohm_m2": 30.2, "spin_polarisation_of_current_percent": 48}, "structure": {"origin_choice": 2, "cell": {"a": 11.319}, "sites": [["Co", "8a", 0.125, 0.125, 0.125], ["Mn", "16d", 0.5, 0.5, 0.5], ["Te", "32e", 0.2541, 0.2541, 0.2541]], "relaxed_in": "r²SCAN", "starting_structure": "a calculated one from the Open Quantum Materials Database"}, "ground_state": {"method": "r²SCAN", "program": "dft", "energy_above_hull_meV_per_atom": 78, "magnetic_order": "ferrimagnetic"}, "notes_on_the_results": {"notes": ["The mean plasma frequency is 2.27 eV for the majority spin and 1.34 eV for the minority spin, which add in squares. In these sums the two spins have 0.37 and 0.07 states per eV and atom, with root-mean-square velocities of 3.71 and 5.09 × 10⁵ m/s. With one relaxation time, the current's spin polarisation is 48%, in favour of the majority spin.", "The remaining notes are on the crystal's structure and ground state.", "The Co and Mn ions lie on a symmetry axis and, by a rough count from the net moment, may have their d level partly filled, and no run started from a Jahn–Teller distortion that alternates from ion to ion. So r²SCAN could have missed a gap that needs such a distortion, or an order of the orbitals or charges."]}, "run_times": {"this_property": ["r²SCAN single point with band energies, 7 runs (14 atoms, 6×6×6 k-mesh, spin-polarised): from 8 s (bands at 16 k-points) to 90 s (bands at 320 k-points) on 16 vCPUs, summing to 3.8 min.", "BoltzTraP2, band interpolation and Boltzmann transport, 4 runs (14 atoms, 12 bands): from 5 s (29 irreducible k-points) to 6 s (16 irreducible k-points) on 4 vCPUs (AMD EPYC), summing to 21 s.", "Together these used 63 vCPU-minutes."]}}